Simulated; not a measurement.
{"formula": "K3LaNp2Te6", "space_group": "C2/m", "property": "relaxed structure and formation energy", "method": {"name": "r²SCAN+rVV10", "program": "dft", "known_error": "On compounds of Pa to Cm in our tests, with or without rVV10, it missed over 50 measured formation enthalpies by 0.07 to 0.08 eV per atom and 147 volumes by 2.2% on average. Its competing phases and elements may have used any of our builds."}, "notes": ["A learned potential took the relaxation's first steps, and DFT finished it. No distortion of lower symmetry was looked for, except any that an order of spins or orbitals brings, so the crystal may be unstable against one.", "In our tests the cohesive energies of Th to Cm missed by up to 1 eV per atom.", "A label such as K1 counts that element's sites, in the structure's order.", "The formation energy is relative to bcc K, double hcp La, α-Np and trigonal Te.", "Our list of phases has no other structure of this formula, so none was compared.", "A partly filled 5f shell has several states in r²SCAN, and a calculation can end in one that is up to 0.1 eV per atom above the lowest, with another gap and another ranking of the magnetic orders.", "The moments on neptunium are the spins alone, without the orbital moment, which opposes the spin and is usually as large or larger. The real moments on neptunium, and their order, may be quite different, or they may vanish.", "Neptunium has no stable isotope, so this crystal is radioactive.", "With moments on an open 5f shell, the gap in r²SCAN+rVV10 was typically one to two thirds of HSE06's in our tests, both without spin–orbit coupling, which may narrow them.", "r²SCAN+rVV10 can choose the wrong magnetic order, or give one to a crystal that really has none."], "caution": "Some of these results are doubtful; see the notes after them.", "values": {"formation_energy_eV_per_atom": -1.538, "energy_above_hull_meV_per_atom": 1, "cohesive_energy_eV_per_atom": 4.19, "band_gap_eV": 0.92, "gap_is_direct": false, "least_direct_gap_eV": 1.17, "density_g_per_cm3": 5.54, "volume_Å3_per_atom": 37.34, "magnetic_order": "ferromagnetic", "kind_of_order_is_decided_in_this_method": false, "net_moment_μB_per_formula_unit": 8.0, "dimensions_of_bonding": 3, "is_polar": false, "nearest_neighbours_Å": {"Np–Te": 3.18, "La–Te": 3.23, "K–Te": 3.48}, "neighbours": {"K1": "6 Te (2 at 3.48 and 4 at 3.52 Å) [KTe₆ octahedron, angles 82 to 98°]", "K2": "6 Te (2 at 3.49, 2 at 3.51 and 2 at 3.52 Å) [KTe₆ octahedron, angles 82 to 99°]", "La": "6 Te at 3.23 Å [LaTe₆ octahedron, angles 87 to 93°]", "Np": "6 Te at 3.18 Å [NpTe₆ octahedron, angles 86 to 92°]", "Te1": "2 Np at 3.18 Å, 1 La at 3.23 Å and 3 K (1 at 3.48 and 2 at 3.51 Å)", "Te2": "2 Np at 3.18 Å, 1 La at 3.23 Å and 3 K (1 at 3.49 and 2 at 3.52 Å)"}, "lowest_mixture_of_other_formulas": [{"formula": "KNpTe2", "space_group": "R-3m", "share_of_atoms": 0.667, "formation_energy_eV_per_atom": -1.435, "structure_is_from": "Alexandria"}, {"formula": "KLaTe2", "space_group": "R-3m", "share_of_atoms": 0.333, "formation_energy_eV_per_atom": -1.745, "structure_is_from": "the Materials Project"}], "energy_above_that_mixture_meV_per_atom": 1}, "structure": {"cell": {"a": 7.992, "b": 13.872, "c": 8.517, "beta": 108.36}, "sites": [["K", "2a", 0, 0, 0], ["K", "4g", 0, 0.3349, 0], ["La", "2d", 0, 0.5, 0.5], ["Np", "4h", 0, 0.1669, 0.5], ["Te", "4i", 0.2336, 0, 0.7176], ["Te", "8j", 0.242, 0.3311, 0.7183]], "relaxed_in": "r²SCAN+rVV10", "before_relaxation": {"source": "a calculated one from the Alexandria database", "space_group": "C2/m", "cell": {"a": 8.004, "b": 13.864, "c": 8.634, "beta": 108.02}, "sites": [["K", "2a", 0, 0, 0], ["K", "4g", 0, 0.3354, 0], ["La", "2d", 0, 0.5, 0.5], ["Np", "4h", 0, 0.167, 0.5], ["Te", "4i", 0.2292, 0, 0.7119], ["Te", "8j", 0.2416, 0.3294, 0.7124]]}}, "notes_on_the_results": {"notes": ["The hull is built from a list of measured and predicted phases of these elements, in the same method. Most of those were relaxed by a learned potential and then loosely by DFT, which in a few left the potential's cell as it was. Where a further search of such a phase's structure and magnetic order ended lower and lowers the hull, that result counts.", "Through its 6 Te, La shares edges with 6 Np. Through its 6 Te, Np shares edges with 3 La and 3 Np. That count leaves out K.", "The magnetic order is undecided, since the states that were compared may fill their orbitals differently.", "The gap depends on the magnetic order: on the k-points of the final runs in r²SCAN+rVV10, an order with opposed spins at +2.6 meV per Np has a gap about 0.3 eV wider than the given order's.", "The band gap is indirect, from Γ to the zone-boundary point k = (0, 1, 0). Both edges of the gap belong to the majority spin. The least direct gap within one spin lies at the zone-boundary point k = (0, 1, 0). Spin–orbit coupling, which is left out, splits the 5f bands of neptunium, and may change the band gap markedly. Here k is in the reciprocal axes of the conventional cell.", "Its bands and formation energy have no values with spin–orbit coupling, since the further runs for that didn't find the crystal's gap again, even without the coupling. In r²SCAN+rVV10 their gaps are 0.61 eV with it and 0.81 eV without it, on their own k-mesh."]}, "run_times": {"relaxation_and_ground_state": ["The learned potential PET-OMat, first guess at the structure, which DFT may not use (12 atoms): 11 s on 4 vCPUs (Intel Xeon).", "r²SCAN+rVV10 single point, 4 runs (12 atoms, spin-polarised): from 36 s (30 k-points, light settings) to 1.9 min (3×3×3 k-mesh) on 4 vCPUs, summing to 4.0 min.", "r²SCAN+rVV10 single point, 11 runs (spin-polarised): from 21 s (12 atoms, 40 k-points, light settings) to 2.4 min (24 atoms, 18 k-points, light settings) on 16 vCPUs (Intel Xeon), summing to 11 min.", "r²SCAN+rVV10 single point, 2 runs (24 atoms, 48 k-points, spin-polarised): 17 to 32 min each on 32 vCPUs.", "r²SCAN+rVV10 relaxation, with its SCF unconverged, 7 runs (spin-polarised): from 4.1 min (24 atoms, 12 k-points) to 23 min (24 atoms, 64 k-points, 3 steps) on 16 vCPUs (Intel Xeon), summing to 70 min.", "r²SCAN+rVV10 relaxation (12 atoms, 45 k-points, spin-polarised, 7 steps): 19 min on 16 vCPUs (Intel Xeon).", "r²SCAN+rVV10 relaxation, 8 runs (spin-polarised): from 4.3 min (12 atoms, 100 k-points, 2 steps) to 80 min (24 atoms, 64 k-points, 2 steps) on 32 vCPUs, summing to 4.2 h.", "r²SCAN+rVV10 single point with band energies, 4 runs (12 atoms, spin-polarised): from 42 s (30 k-points, bands at 13 k-points) to 16 min (128 k-points, bands at 46 k-points) on 16 vCPUs (Intel Xeon), summing to 22 min.", "r²SCAN+rVV10 single point with band energies (12 atoms, 128 k-points, bands at 118 k-points, spin-polarised): 10 min on 32 vCPUs (Intel Xeon).", "r²SCAN+rVV10+SOC single point with band energies, 2 runs (12 atoms, 30 k-points): 6.4 min (bands at 13 k-points) and 14 min (with a search for the band edges over many further k-points) on 16 vCPUs (Intel Xeon).", "Together these used 203 vCPU-hours."]}}